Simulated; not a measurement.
{"formula": "PaTiCl6", "space_group": "C2/m", "property": "relaxed structure and formation energy", "method": {"name": "r²SCAN+U+rVV10 (U = 1.4 eV on Ti)", "program": "dft", "known_error": "On oxides and halides with a U in our tests, it missed measured formation enthalpies by 0.03 eV per atom and volumes by 2% on average."}, "notes": ["The values with spin–orbit coupling rest on a further run, with no atom moved and the spins started along c. All the others leave it out. With Pa to Cm we haven't tested the coupling's effect on the formation energy against measurement, and it can differ much between functionals and between programs.", "The hull is built from a list of measured and predicted phases of these elements, in the same method. Most of those were relaxed by a learned potential and then loosely by DFT, which in a few left the potential's cell as it was.", "The energies of the metals with a U, and of O₂, F₂ and Cl₂, each have a shift that is fitted to measured formation enthalpies.", "A label such as Cl1 counts that element's sites, in the structure's order.", "The formation energy is relative to tetragonal Pa, Ti's fitted energy and Cl₂'s fitted energy.", "Our list of phases has no other structure of this formula, so none was compared.", "Few compounds of Pa have been made, so a missing competing phase is likelier than usual.", "A partly filled 5f shell has several states in r²SCAN, and a calculation can end in one that is up to 0.1 eV per atom above the lowest, with another gap and another ranking of the magnetic orders.", "The moments on protactinium are the spins alone, without the orbital moment, which opposes the spin and is usually as large or larger. The real moments on protactinium, and their order, may be quite different, or they may vanish.", "Protactinium has no stable isotope, so this crystal is radioactive.", "With spin–orbit coupling a gap in r²SCAN+U+rVV10 is usually too narrow, so it needn't be nearer the real one than the gap without.", "r²SCAN+U+rVV10 can choose the wrong magnetic order, or give one to a crystal that really has none."], "caution": "Some of these results are doubtful; see the notes after them.", "values": {"formation_energy_eV_per_atom": -2.052, "energy_above_hull_meV_per_atom": 33, "band_gap_eV": 1.12, "gap_is_direct": true, "least_direct_gap_eV": 1.12, "density_g_per_cm3": 3.78, "volume_Å3_per_atom": 27.01, "magnetic_order": "ferromagnetic", "kind_of_order_is_decided_in_this_method": false, "net_moment_μB_per_formula_unit": 3.0, "formation_energy_with_spin_orbit_eV_per_atom": -2.048, "band_gap_with_spin_orbit_eV": 0.95, "dimensions_of_bonding": 2, "is_polar": false, "nearest_neighbours_Å": {"Ti–Cl": 2.54, "Pa–Cl": 2.65}, "neighbours": {"Pa": "6 Cl (2 at 2.65 and 4 at 2.66 Å) [PaCl₆ octahedron, angles 84 to 96°]", "Ti": "6 Cl at 2.54 Å [TiCl₆ octahedron]", "Cl1": "1 Ti at 2.54 Å and 1 Pa at 2.65 Å", "Cl2": "1 Ti at 2.54 Å and 1 Pa at 2.66 Å"}, "shortest_distances_of_other_pairs_Å": {"Pa–Ti": 3.78}, "lowest_mixture_of_other_formulas": [{"formula": "PaCl4", "space_group": "I4_1/a", "share_of_atoms": 0.625, "formation_energy_eV_per_atom": -2.207, "structure_is_by_analogy": true}, {"formula": "TiCl2", "space_group": "P-3m1", "share_of_atoms": 0.375, "formation_energy_eV_per_atom": -1.881, "structure_is_from": "the Materials Project"}], "energy_above_that_mixture_meV_per_atom": 33}, "structure": {"cell": {"a": 6.427, "b": 11.002, "c": 6.419, "beta": 107.82}, "sites": [["Pa", "2a", 0, 0, 0], ["Ti", "2d", 0, 0.5, 0.5], ["Cl", "4i", 0.2527, 0, 0.7426], ["Cl", "8j", 0.237, 0.3376, 0.741]], "relaxed_in": "r²SCAN+U+rVV10 (U = 1.4 eV on Ti)", "before_relaxation": {"source": "a calculated one from the Alexandria database", "space_group": "C2/m", "cell": {"a": 6.339, "b": 12.901, "c": 6.335, "beta": 108.62}, "sites": [["Pa", "2a", 0, 0, 0], ["Ti", "2d", 0, 0.5, 0.5], ["Cl", "4i", 0.2572, 0, 0.7418], ["Cl", "8j", 0.2343, 0.3597, 0.7353]]}}, "notes_on_the_results": {"notes": ["DFT reaches this structure both by itself and after a learned potential has taken the relaxation's first steps. No distortion of lower symmetry was looked for, except any that an order of spins or orbitals brings, so the crystal may be unstable against one.", "Another state ties with parallel spins, which are shown by convention.", "Through its 6 Cl, Pa shares edges with 2 Ti, and corners with 2 Ti. Through its 6 Cl, Ti shares edges with 2 Pa, and corners with 2 Pa.", "The strongest bonds, judged by their lengths, form layers, and the shortest contact between those is Cl–Cl at 3.69 Å.", "The PaCl₄ in the mixture lies 2 meV per atom below a measured form, which is in space group I4_1/amd (COD 4031206).", "The magnetic order is undecided, since the lowest states are too close to rank with confidence.", "Occupations of the d shells' natural orbitals, out of 1 for each spin, with U = 1.4 eV on Ti: Ti, majority 0.97, 0.90, 0.15, 0.14, 0.05 and minority 0.14, 0.13, 0.04 × 3.", "The electrons with a U may settle in several states, and this is the lowest that a search found in this cell.", "The band gap is direct, at the zone-boundary point k = (0, 0, 0.5). Both edges of the gap belong to the majority spin. The valence bands are as high at the zone-boundary point k = (0, 1, 0.5), to within 0.01 eV. r²SCAN puts the filled 5f levels of protactinium too high and the empty ones too low, so the real gap may be much wider than r²SCAN's, as it was by 1.5 to 2 eV in our tests of three dioxides. Here k is in the reciprocal axes of the conventional cell."]}, "run_times": {"relaxation_and_ground_state": ["The learned potential PET-MAD, first guess at the structure, which DFT may not use (8 atoms): 13 s on 4 vCPUs (AMD EPYC).", "r²SCAN+U+rVV10 single point, 16 runs: from 16 s (8 atoms, 3×3×3 k-mesh, spin-polarised, light settings) to 70 s (8 atoms, 36 k-points, spin-polarised) on 4 vCPUs (Intel Xeon), summing to 9.8 min.", "r²SCAN+U+rVV10 single point, 11 runs (spin-polarised, light settings): from 12 s (8 atoms, 120 k-points) to 36 s (16 atoms, 60 k-points) on 16 vCPUs (Intel Xeon), summing to 4.0 min.", "r²SCAN+U+rVV10 search for the lowest filling of the orbitals, 3 runs (8 atoms, spin-polarised, light settings): from 16 s (18 k-points) to 36 s (20 k-points) on 4 vCPUs (Intel Xeon), summing to 83 s.", "r²SCAN+U+rVV10 relaxation, 6 runs (spin-polarised): from 26 s (8 atoms, 3×3×3 k-mesh, 2 steps) to 98 s (16 atoms, 96 k-points, 2 steps) on 16 vCPUs (Intel Xeon), summing to 5.8 min.", "r²SCAN+U+rVV10 single point with band energies, 2 runs (8 atoms, 192 k-points, spin-polarised): 27 s (bands at 31 k-points) and 50 s (bands at 108 k-points) on 16 vCPUs (Intel Xeon).", "r²SCAN+U+rVV10 single point with band energies (8 atoms, 3×3×3 k-mesh, bands at 15 k-points, spin-polarised): 40 s on 4 vCPUs (Intel Xeon).", "r²SCAN+U+rVV10+SOC single point with band energies, 2 runs (8 atoms, 3×3×3 k-mesh): 65 s (bands at 15 k-points) and 5.8 min (with a search for the band edges over many further k-points) on 16 vCPUs (Intel Xeon).", "Together these used 5.6 vCPU-hours."]}}